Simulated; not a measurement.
{"formula": "Mg(OH)2", "space_group": "P-3m1", "property": "effective masses", "method": {"name": "r²SCAN+rVV10 without spin–orbit coupling or phonons, as the bare bands' conductivity masses, averaged over each edge's carriers at 300 K", "program": "The DFT code and BoltzTraP2 26.3.1", "known_error": "We have no test on bands as narrow as its holes', whose masses depend strongly on the functional, and whose real carriers often hop as small polarons, while in our tests the electrons' masses of 12 semiconductors were 8% off HSE06's."}, "notes": ["A carrier's mass is the harmonic mean over directions.", "The distance to the next band is the least at one k-point, among the states within 0.1 eV of the edge.", "The remaining notes are on the crystal's structure and ground state.", "The gap in r²SCAN+rVV10 is typically 20 to 30% too narrow, by our tests."], "caution": "The crystal's structure or ground state is in some doubt; see the notes after the results.", "structure": {"cell": {"a": 3.134, "c": 4.612}, "sites": [["Mg", "1a", 0, 0, 0], ["O", "2d", "1/3", "2/3", 0.2249], ["H", "2d", "1/3", "2/3", 0.4333]], "relaxed_in": "r²SCAN+rVV10", "starting_structure": "a calculated one from the Materials Project"}, "values": {"electron_mass_mₑ": 0.46, "electron_masses_by_direction_mₑ": {"in the ab plane": 0.44, "along c": 0.5}, "electron_density_of_states_mass_mₑ": 0.45, "effective_density_of_conduction_states_at_300_K_per_cm3": 7.7e+18, "conduction_bottom_at": "Γ", "distance_to_the_next_conduction_band_eV": 3.86, "hole_mass_mₑ": 4.0, "hole_masses_by_direction_mₑ": {"in the ab plane": 3.6, "along c": 5.0}, "hole_density_of_states_mass_mₑ": 7.5, "effective_density_of_valence_states_at_300_K_per_cm3": 5.1e+20, "valence_top_at": "Γ", "distance_to_the_next_valence_band_eV": 0.0}, "ground_state": {"method": "r²SCAN+rVV10", "program": "dft", "energy_above_hull_meV_per_atom": 0, "magnetic_order": "none"}, "notes_on_the_results": {"notes": ["Two bands meet at the valence top, to within 5 meV.", "The remaining notes are on the crystal's structure and ground state.", "The crystal's relaxation began in space group C2 with 5 atoms in the primitive cell, and ended within 0.03 Å of the higher symmetry of space group P-3m1.", "Learned potentials relaxed some other structures of this formula and put them higher, and DFT didn't calculate them, so one may still be lower."]}, "run_times": {"this_property": ["r²SCAN+rVV10 single point with band energies, 5 runs (5 atoms, 288 k-points): from 4 s (bands at 161 k-points) to 12 s (bands at 320 k-points) on 4 vCPUs (Intel Xeon), summing to 37 s.", "BoltzTraP2, band interpolation and Boltzmann transport (5 atoms, 3 bands, 510 irreducible k-points): 13 s on 4 vCPUs (AMD EPYC).", "Together these used 3.3 vCPU-minutes."]}}